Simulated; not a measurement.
{"formula": "TlSrMnCl6", "space_group": "P-3", "property": "relaxed structure and formation energy", "method": {"name": "r²SCAN+U+rVV10 (U = 1.7 eV on Mn)", "program": "our DFT code", "known_error": "On oxides and halides with a U in our tests, it missed measured formation enthalpies by 0.03 eV per atom and volumes by 2% on average. Its competing phases and elements may have used any of our builds. Put on one zero, their energies agreed within 0.13 meV per atom in nine of ten, but about one magnetic run in fifty ended in another state."}, "notes": ["A learned potential took the relaxation's first steps, and DFT finished it. No distortion of lower symmetry was looked for, except any that an order of spins or orbitals brings, so the crystal may be unstable against one.", "The values with spin–orbit coupling rest on a further run, with no atom moved and the spins started along c. All the others leave it out. In our tests on six compounds, our DFT code and VASP differed by 0.01 eV per atom on average in the coupling's effect on the formation energy.", "The hull is built from a list of measured and predicted phases of these elements, in the same method. Most of those were relaxed by a learned potential and then loosely by DFT, which in a few left the potential's cell as it was.", "The energies of the metals with a U, and of O₂, F₂ and Cl₂, each have a shift that is fitted to measured formation enthalpies.", "A label such as Tl1 counts that element's sites, in the structure's order.", "Our list of phases has no other structure of this formula, so none was compared.", "In our tests on five chlorides and bromides, the gap in r²SCAN with a U was up to 1.5 eV too narrow.", "r²SCAN+U+rVV10 can choose the wrong magnetic order, or give one to a crystal that really has none."], "structure": {"cell": {"a": 6.986, "c": 11.94}, "sites": [["Tl", "1a", 0, 0, 0], ["Tl", "1b", 0, 0, 0.5], ["Sr", "2d", "1/3", "2/3", 0.2084], ["Mn", "2d", "1/3", "2/3", 0.7324], ["Cl", "6g", 0.0062, 0.3868, 0.6432], ["Cl", "6g", 0.066, 0.7173, 0.8846]], "relaxed_in": "r²SCAN+U+rVV10 (U = 1.7 eV on Mn)", "before_relaxation": {"source": "a calculated one from the Alexandria database", "space_group": "P-31c", "cell": {"a": 7.061, "c": 13.09}, "sites": [["Tl", "2b", 0, 0, 0], ["Sr", "2c", "1/3", "2/3", 0.25], ["Mn", "2d", "2/3", "1/3", 0.25], ["Cl", "12i", 0.053, 0.3931, 0.642]]}}, "values": {"formation_energy_eV_per_atom": -1.743, "energy_above_hull_meV_per_atom": 83, "band_gap_eV": 1.09, "gap_is_direct": false, "least_direct_gap_eV": 1.17, "density_g_per_cm3": 3.68, "volume_Å3_per_atom": 28.04, "magnetic_order": "antiferromagnetic", "kind_of_order_is_decided_in_this_method": true, "net_moment_μB_per_formula_unit": 0.0, "formation_energy_with_spin_orbit_eV_per_atom": -1.726, "band_gap_with_spin_orbit_eV": 1.09, "dimensions_of_bonding": 3, "is_polar": false, "nearest_neighbours_Å": {"Mn–Cl": 2.39, "Tl–Cl": 2.63, "Sr–Cl": 2.83}, "neighbours": {"Tl1": "6 Cl at 2.63 Å [TlCl₆ octahedron, angles 85 to 95°]", "Tl2": "6 Cl at 3.18 Å [TlCl₆ octahedron, angles 86 to 94°]", "Sr": "6 Cl (3 at 2.83 and 3 at 2.95 Å) [SrCl₆ octahedron, angles 77 to 107°]", "Mn": "6 Cl (3 at 2.39 and 3 at 2.75 Å) [MnCl₆ octahedron, uneven bonds, angles 81 to 102°]", "Cl1": "1 Mn at 2.39 Å, 1 Sr at 2.83 Å and 1 Tl at 3.18 Å", "Cl2": "1 Tl at 2.63 Å, 1 Mn at 2.75 Å and 1 Sr at 2.95 Å"}, "lowest_mixture_of_other_formulas": [{"formula": "SrCl2", "space_group": "Pnma", "share_of_atoms": 0.333, "formation_energy_eV_per_atom": -2.857, "structure_is_by_analogy": true}, {"formula": "TlMnCl3", "space_group": "Pnma", "share_of_atoms": 0.278, "formation_energy_eV_per_atom": -1.48, "structure_is_from": "the Materials Project"}, {"formula": "TlCl3", "space_group": "C2/m", "share_of_atoms": 0.222, "formation_energy_eV_per_atom": -0.855, "structure_is_from": "the Materials Project"}, {"formula": "MnCl2", "space_group": "R-3m", "share_of_atoms": 0.167, "formation_energy_eV_per_atom": -1.635, "structure_is_from": "the Materials Project"}], "energy_above_that_mixture_meV_per_atom": 83}, "notes_on_the_results": {"notes": ["The crystal's relaxation began in space group P-31c with 18 atoms in the primitive cell, and didn't keep that symmetry.", "Through its 6 Cl, each Tl shares corners with 6 Sr and 6 Mn. Through its 6 Cl, Sr shares edges with 3 Mn, and corners with 6 Tl. Through its 6 Cl, Mn shares edges with 3 Sr, and corners with 6 Tl.", "The formation energy is relative to hcp Tl, fcc Sr (ferromagnetic in r²SCAN+rVV10, unlike the real metal; the moments lower that metal by about 8 meV per Sr atom), Mn's fitted energy and Cl₂'s fitted energy.", "The SrCl₂ in the mixture lies 9 meV per atom below a measured form, which is in space group Fm-3m (COD 1541509).", "Against the structure on which the magnetic orders were first compared, the lowest one's relaxation shifts atoms by up to 0.50 Å.", "Occupations of the d shells' natural orbitals, out of 1 for each spin, with U = 1.7 eV on Mn: Mn, majority 1.00 × 3, 0.98 × 2 and minority 0.09 × 2, 0.03 × 3.", "The band gap is indirect, from a point near k = (0.04, 0.24, 0.39) to A. At their nearest, the two edges' k-points lie 0.29 Å⁻¹ apart. The least direct gap lies at a point near k = (0.06, 0.08, 0.46). Here k is in the reciprocal axes of the conventional cell."]}, "run_times": {"relaxation_and_ground_state": ["The learned potential PET-OMat, first guess at the structure, which DFT may not use (18 atoms): 11 s on 4 vCPUs (AMD EPYC).", "Our DFT code, r²SCAN+U+rVV10 single point, 6 runs (18 atoms, 32 k-points, spin-polarised): 33 s to 2.1 min each on 4 vCPUs (Intel Xeon), summing to 7.3 min.", "Our DFT code, r²SCAN+U+rVV10 single point, 19 runs (spin-polarised): from 9 s (18 atoms, 75 k-points, light settings) to 58 s (36 atoms, 48 k-points, light settings) on 16 vCPUs, summing to 9.2 min.", "Our DFT code, r²SCAN+U+rVV10 search for the lowest filling of the orbitals (18 atoms, 12 k-points, spin-polarised, light settings): 3.6 min on 4 vCPUs (Intel Xeon).", "Our DFT code, r²SCAN+U+rVV10 relaxation, 7 runs (spin-polarised): from 22 s (18 atoms, 81 k-points, 2 steps) to 2.4 min (36 atoms, 48 k-points, 14 steps) on 16 vCPUs (Intel Xeon), summing to 8.2 min.", "Our DFT code, r²SCAN+U+rVV10 single point, 2 runs (spin-polarised, light settings): 28 s (18 atoms, 75 k-points) and 94 s (36 atoms, 54 k-points) on 16 vCPUs (Intel Xeon).", "Our DFT code, r²SCAN+U+rVV10 single point with band energies, 5 runs (18 atoms, spin-polarised): from 18 s (18 k-points, bands at 11 k-points) to 1.7 min (81 k-points, bands at 50 k-points) on 16 vCPUs, summing to 4.0 min.", "Our DFT code, r²SCAN+U+rVV10+SOC single point with band energies (18 atoms, 18 k-points, bands at 11 k-points): 41 s on 16 vCPUs (Intel Xeon).", "Together these used 7.2 vCPU-hours."]}}